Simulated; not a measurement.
{"formula": "Sr2AuZn4Ge3", "space_group": "P-4m2", "property": "relaxed structure and formation energy", "method": {"name": "r²SCAN", "program": "dft", "known_error": "On alloys and other crystals with few anions or none in our tests, it missed measured formation enthalpies by 0.05 eV per atom and volumes by 1.5% on average. Its competing phases and elements may have used any of our builds. Put on one zero, their energies agreed within 0.13 meV per atom in nine of ten, but about one magnetic run in fifty ended in another state."}, "notes": ["A learned potential took the relaxation's first steps, and DFT finished it. No distortion of lower symmetry was looked for, except any that an order of spins or orbitals brings, so the crystal may be unstable against one.", "The values with spin–orbit coupling rest on a further run, with no atom moved. All the others leave it out.", "The hull is built from a list of measured and predicted phases of these elements, in the same method. Most of those were relaxed by a learned potential and then loosely by DFT, which in a few left the potential's cell as it was.", "In our tests the cohesive energies of 22 transition metals missed by 0.4 eV per atom on average, and a compound carries its elements' errors in proportion.", "The states at the Fermi level are averaged over about 0.1 eV.", "A label such as Zn1 counts that element's sites, in the structure's order.", "The formation energy is relative to fcc Sr (ferromagnetic in r²SCAN, unlike the real metal; the moments lower that metal by about 8 meV per Sr atom), fcc Au, hcp Zn and diamond Ge.", "Our list of phases has no other structure of this formula, so none was compared."], "structure": {"cell": {"a": 4.331, "c": 10.772}, "sites": [["Sr", "2g", 0, 0.5, 0.2512], ["Au", "1a", 0, 0, 0], ["Zn", "1c", 0.5, 0.5, 0.5], ["Zn", "1d", 0, 0, 0.5], ["Zn", "2g", 0, 0.5, 0.8657], ["Ge", "1b", 0.5, 0.5, 0], ["Ge", "2g", 0, 0.5, 0.6336]], "relaxed_in": "r²SCAN", "before_relaxation": {"source": "a calculated one from the Alexandria database", "space_group": "P-4m2", "cell": {"a": 4.338, "c": 11.052}, "sites": [["Sr", "2g", 0, 0.5, 0.2537], ["Au", "1a", 0, 0, 0], ["Zn", "1c", 0.5, 0.5, 0.5], ["Zn", "1d", 0, 0, 0.5], ["Zn", "2g", 0, 0.5, 0.8624], ["Ge", "1b", 0.5, 0.5, 0], ["Ge", "2g", 0, 0.5, 0.634]]}}, "values": {"formation_energy_eV_per_atom": -0.452, "energy_above_hull_meV_per_atom": 24, "cohesive_energy_eV_per_atom": 2.91, "band_gap_eV": 0.0, "states_at_fermi_level_per_eV_per_atom": 0.27, "unenhanced_sommerfeld_coefficient_mJ_per_K2_per_mol_of_atoms": 0.64, "density_g_per_cm3": 7.0, "volume_Å3_per_atom": 20.21, "magnetic_order": "none", "formation_energy_with_spin_orbit_eV_per_atom": -0.454, "band_gap_with_spin_orbit_eV": 0.0, "states_at_fermi_level_with_spin_orbit_per_eV_per_atom": 0.28, "dimensions_of_bonding": 3, "is_polar": false, "nearest_neighbours_Å": {"Zn–Ge": 2.5, "Au–Zn": 2.6, "Sr–Ge": 3.3}, "neighbours": {"Sr": "6 Ge (4 at 3.30 and 2 at 3.47 Å), 8 Zn (4 at 3.31 and 4 at 3.45 Å) and 2 Au at 3.47 Å [1 more Ge at 4.12 Å]", "Au": "4 Zn at 2.60 Å, 4 Ge at 3.06 Å and 4 Sr at 3.47 Å [distorted cuboctahedron]", "Zn1 and Zn2": "4 Ge at 2.60 Å, 4 Zn at 3.06 Å and 4 Sr at 3.45 Å", "Zn3": "3 Ge (1 at 2.50 and 2 at 2.60 Å), 2 Au at 2.60 Å and 4 Sr at 3.31 Å", "Ge1": "4 Zn at 2.60 Å, 4 Au at 3.06 Å and 4 Sr at 3.47 Å [distorted cuboctahedron]", "Ge2": "5 Zn (1 at 2.50 and 4 at 2.60 Å) and 4 Sr at 3.30 Å"}, "lowest_mixture_of_other_formulas": [{"formula": "SrZn2Ge2", "space_group": "I4/mmm", "share_of_atoms": 0.5, "formation_energy_eV_per_atom": -0.42, "structure_is_from": "the Materials Project"}, {"formula": "SrAuZn2Ge", "space_group": "I4mm", "share_of_atoms": 0.5, "formation_energy_eV_per_atom": -0.531, "structure_is_from": "OQMD"}], "energy_above_that_mixture_meV_per_atom": 24}, "notes_on_the_results": {"notes": ["No lower state came from starting with parallel spins."]}, "run_times": {"relaxation_and_ground_state": ["The learned potential PET-MAD, first guess at the structure, which DFT may not use (10 atoms): 22 s on 4 vCPUs (AMD EPYC).", "r²SCAN single point, 5 runs (10 atoms): from 12 s (192 k-points, light settings) to 26 s (432 k-points) on 4 vCPUs (AMD EPYC), summing to 96 s.", "r²SCAN relaxation (10 atoms, 196 k-points, 5 steps): 10 s on 16 vCPUs (AMD EPYC).", "r²SCAN single point with band energies (10 atoms, 256 k-points, bands at 121 k-points): 15 s on 16 vCPUs (AMD EPYC).", "r²SCAN single point with density of states (10 atoms, 147 k-points, 1,176-point k-mesh for the density of states): 14 s on 16 vCPUs (AMD EPYC).", "r²SCAN+SOC single point with density of states (10 atoms, 147 k-points, 1,176-point k-mesh for the density of states): 39 s on 16 vCPUs (AMD EPYC).", "Together these used 29 vCPU-minutes."]}}